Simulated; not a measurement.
{"material": "amorphous Si₆₁Al₂₉Sc₁₀ oxynitride with 24% N", "family": "silicate, aluminate and oxynitride glasses", "design": {"Al": 29, "Mg": 0, "Sr": 0, "La": 0, "Y": 0, "Sc": 10, "Ta": 0, "Ti": 0, "nitrogen": 24}, "nominal_atomic_percent": {"Si": 23.36, "Al": 11.1, "Sc": 3.83, "O": 46.9, "N": 14.81}, "method": "A learned potential (a NEP fitted to r²SCAN) cooled 16 melts of about 398 atoms from 3902 K at 7 K/ps in LAMMPS. Anions were kept from pairing in the melts, and any percentage of N in the name is of the anions. The densities and neighbours are the potential's, at 300 K, over the 16 that stayed amorphous. The mean coordination counts the anions around a cation, which lie within 2.4 Å of Al, 2.75 Å of Sc and 2.1 Å of Si, or 0.1 Å more for nitrogen. The neighbours are counted in the same way. The rest are means over small cells, which the potential quenched faster. r²SCAN in the DFT code relaxed the atoms without spin, in a cell whose volume the potential had set, and HSE06 was run on the result. A gap lies between a cell's highest filled and lowest empty levels at Γ, so tail and defect states count. The formation energy is from the elements' crystals and O₂ and N₂ molecules, with no correction. The quench is many orders of magnitude faster than any real melt's, and the glass has no hydrogen or pores, so a deposited film may be denser or lighter. This composition may crystallise, unmix or lose nitrogen when it is really melted.", "check_against_measurements": {"summary": "This method's density was compared with 56 measurements on bulk silicate, aluminate and oxynitride glasses, of which 23 were new after the potential's last refit. It was 4% low on average and 11% low at worst, in the only glass with Ta, and a change between two glasses was off by 3.7% (root mean square). Only one glass had Ti, and every one with nitrogen also had Mg, Sr, Sc, Y or La. The number density is the same quantity over the known mean mass, so it has the same errors. No deposited film was compared, and nor was any gap, formation energy or coordination number.", "properties": {"density": {"bar": "met", "least_change_taken_as_resolved": "8%"}, "number density": {"bar": "met", "least_change_taken_as_resolved": "8%"}}}, "density_g_per_cm3": {"mean": 2.737, "standard_error": 0.012}, "atoms_per_nm3": {"mean": 79.044, "standard_error": 0.341}, "mean_coordination": {"mean": 4.227, "standard_error": 0.007}, "formation_energy_ev_per_atom": {"mean": -2.522, "standard_error": 0.005}, "r2scan_gap_ev": {"mean": 3.38, "standard_error": 0.141}, "hse06_gap_ev": {"mean": 4.564, "standard_error": 0.14}, "each_glass_density_g_per_cm3": [2.749, 2.809, 2.649, 2.672, 2.731, 2.722, 2.764, 2.799, 2.765, 2.719, 2.785, 2.793, 2.711, 2.696, 2.68, 2.754], "neighbours": {"Al": {"O": {"number": 3.225, "distance_angstrom": 1.815}, "N": {"number": 0.979, "distance_angstrom": 1.888}}, "Sc": {"O": {"number": 4.57, "distance_angstrom": 2.19}, "N": {"number": 1.094, "distance_angstrom": 2.254}}, "Si": {"O": {"number": 2.636, "distance_angstrom": 1.643}, "N": {"number": 1.367, "distance_angstrom": 1.725}}}, "small_cells": {"asked": 6, "relaxed": 6, "with_hse06": 6, "whose_relaxation_ended_early": 0, "with_crystalline_order": 0}, "run_times": ["a learned potential's quench at 7 K/ps in LAMMPS, 4 melts to a run, 4 runs (397 to 402 atoms): 4,277 to 4,313 s each on 4 vCPUs (AMD EPYC).", "a learned potential's quench of 6 small cells in LAMMPS (81 atoms): 278 s on 4 vCPUs (AMD EPYC).", "r²SCAN relaxation, 6 runs (81 atoms): 20 to 55 s each on 16 vCPUs (AMD EPYC).", "r²SCAN single point, 6 runs (81 atoms): 8 to 11 s each on 16 vCPUs (AMD EPYC).", "HSE06 single point, 6 runs (81 atoms): 11 to 67 s each on 16 vCPUs (AMD EPYC, Intel Xeon)."]}